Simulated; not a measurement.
{"step": "Al(N(CH3)2)3* + TiI4* → Al(N(CH3)2)3I* + TiI3*", "face": "Al₃Ti(110)", "about": "Part of a network of reactions for the thermal atomic layer deposition of Al3Ti on itself. The slab was cut from the crystal at rev-vdW-DF2's lattice (a = 3.833, c = 8.610 Å), and is 8.1 Å thick, with its lowest 57% of atoms held and Al outermost. In rev-vdW-DF2 it had the lowest surface energy of 23 endings of 9 low-index faces that aren't polar, each in its smallest cell, at chemical potentials midway between those of the film's equilibria with its two neighbouring solids. In rev-vdW-DF2's tests of this slab with Cl, CO and an adatom, a finer k-mesh than the energies' moved an energy of adsorption by up to 0.03 eV (1.9%), a wider cell (where the site was the same) by 0.007 eV (0.5%), and more held layers by 0.07 eV (4.5%), where the percentages are of those energies' mean size.", "method": "Plane-wave PAW DFT in our DFT code. rev-vdW-DF2 made the structures and vibrations, from starts that learned potentials proposed, and r²SCAN+rVV10, optB88-vdW and RPBE are single points on those structures. optB88-vdW is close kin to rev-vdW-DF2, so their agreement shows little, and RPBE has no dispersion, so it binds large fragments too weakly. A star marks what is adsorbed. Each fragment is alone in its cell on a clean face, where a film that grows is crowded and rough. Energies are electronic, with no zero-point energy unless they say so. The slab is Al88Ti24, with its lowest 64 atoms held, in a cell of 1.87 nm² by 27.5 Å, with a dipole correction. Its k-mesh is 2×2 shifted for structures and 2×2 shifted for energies, which are extrapolated from a Gaussian smearing of 0.2 eV. Each energy had a search for lower electronic states. rev-vdW-DF2's also tested for a magnet, and the other methods have spin only where it found one. Wavenumbers are with the slab held still, so by the reduced mass the stretch of a bond to one of its atoms is too low, by up to about half where that atom is much the lighter. Reactants and products are each at their lowest found, and apart, from runs that aren't among those timed here. For a metal complex that any cycle doses, a whole silane, H2, O2, O3 and N2O, that is only among the forms in which it lands from the gas. Atoms count as bonded within 1.22 times the sum of their covalent radii plus 0.1 Å, and hollows of different stacking aren't told apart.", "search": "The learned potential PET-MAD began 18 scans and 40 guesses with the bonds half made, and refined the lowest, which it also tried at 24 other places. Another learned potential climbed from 32 copies of the lowest tops. DFT tried 2 of the lowest paths, and a lower one may exist. Moves between sites and conformers are taken to be faster than the step. One calculator jumped between all these structures, which is the likely cause of any warning on its trajectory's energy.", "known_errors": ["Against 15 barriers of small molecules on Ru, Rh, Ir and NiAl, derived from measurements (three are those of functionals that match molecular beams, one of them RPBE), the mean absolute error was 0.41 eV (46% of the mean size) in rev-vdW-DF2, 0.50 (55%) in r²SCAN+rVV10, 0.35 (39%) in optB88-vdW and 0.16 (18%) in RPBE. On average rev-vdW-DF2 put the 7 from the gas 0.56 eV (77%) too low, the 5 splittings on the surface 0.29 eV (31%) too low and the 3 recombinations 0.28 eV (22%) too high. In rev-vdW-DF2, 29 differences between them of over 0.2 eV (0.87 on average) were 58% off, and 86% had the right sign. So rev-vdW-DF2 missed our pass mark (0.2 eV and 25%, with differences under 50% off and 85% right in sign). RPBE met it. Trends between faces are barely tested. No measured case had a halogen, a precursor or a large ligand, or was on Mo or a silicide.", "In all 26 whole reactions that were checked against tabulated enthalpies (of metal halides, carbonyls and RuO₄), all four methods put the way from the gaseous precursor to the film too far uphill, by a mean 1.6 to 1.9 eV a molecule (47% to 57% of the mean size). Their spread doesn't show this error, and how it's shared among the steps is unknown.", "A random 162 steps were searched again on PET-MAD alone, about three times as hard and from another seed. In rev-vdW-DF2 its top was over 0.1 eV lower (about 14% of a typical barrier) in 24, and that much higher in 11. Only 10 of the lower ones were converged saddles that lead to the products, and those were at most 0.5 eV lower.", "As a test of the program alone, VASP made r²SCAN+rVV10 single points on the same structures for 1099 steps of smaller fragments without spin. Its barriers differed from our DFT code's by a mean 0.004 eV (0.6% of their mean size), and by at most 0.03."], "outcome": "On the lowest proposed path DFT couldn't converge this step's saddle, so the barrier is only an estimate, which may be too high or too low. The top is no stationary point: DFT relaxed it with its reacting coordinates held where PET-MAD's path was highest, and with springs on any other bond within the adsorbate that was about to part. ", "reaction_energy_eV": {"rev-vdW-DF2": 0.36, "r²SCAN+rVV10": 0.46, "optB88-vdW": 0.29, "RPBE": 0.46, "range": "0.17 eV, 43% of their mean size (0.17 eV without RPBE)", "signs": "agree"}, "in_rev-vdW-DF2": {"apart": {"Al(N(CH3)2)3*": "Al to 4 Al and 1 Ti; N to 1 Al (×2)", "TiI4*": "Ti to 4 Al and 1 Ti; I to 1 Al (×4)", "Al(N(CH3)2)3I*": "Al to 1 Al; N to 1 Al (×3)", "TiI3*": "Ti to 4 Al and 1 Ti; I to 1 Al (×2); I to 2 Al"}, "at_the_top": {"bonds_to_the_slab_Å": {"Al1–Al(s)": [3.11, 3.15], "N15–Al(s)": [2.04], "N24–Al(s)": [2.1], "Ti29–Ti(s)": [2.82], "Ti29–Al(s)": [2.98, 3.02, 3.03, 3.06], "I30–Al(s)": [2.78], "I31–Al(s)": [2.82], "I32–Al(s)": [2.75], "I33–Al(s)": [2.78]}, "own_bonds_Å": {"Al1–N6": 1.82, "C2–N6": 1.45, "N6–C7": 1.46, "Al1–N15": 1.94, "C11–N15": 1.48, "N15–C16": 1.49, "Al1–N24": 1.92, "C20–N24": 1.49, "N24–C25": 1.49, "Ti29–I30": 2.88, "Ti29–I31": 2.85, "Ti29–I32": 2.89, "Al1–I33": 3.14, "Ti29–I33": 3.01}, "bader_charge_e": -1.89, "bader_charges_e": {"Al1": 2.22, "C2": 0.35, "N6": -1.38, "C7": 0.34, "C11": 0.27, "N15": -1.51, "C16": 0.27, "C20": 0.28, "N24": -1.51, "C25": 0.27, "Ti29": 1.07, "I30": -0.64, "I31": -0.62, "I32": -0.65, "I33": -0.67}, "work_function_eV": {"clean": 4.31, "with_it": 3.9}, "d_band_centre_of_the_bonded_atoms_when_clean_eV": 1.23, "moment_of_the_cell_μB": 0.68, "largest_move_of_a_slab_atom_Å": 0.23, "wavenumbers_cm-1": "48i 21 26 39 55 63 65 69 73 74 78 79 83 90 91 93 112 122 136 142 156 162 178 187 191 196 199 208 214 226 229 250 257 267 279 319 345 357 375 404 438 466 528 577 622 868 871 966 998 1001 1049 1060 1064 1074 1077 1081 1117 1127 1131 1138 1191 1195 1247 1374 1380 1393 1400 1403 1404 1411 1419 1422 1425 1429 1437 1439 1447 1449 1452 1456 1469 2840 2861 2866 2870 2889 2899 2906 2911 2947 2962 2964 2968 2994 3016 3018 3022 3022 3038", "structure_Å": "Al1 0.00 0.00 2.75; C2 -0.59 0.57 5.52; H3 -1.61 0.31 5.21; H4 -0.39 0.05 6.47; H5 -0.56 1.66 5.73; N6 0.39 0.17 4.52; C7 1.73 0.39 5.04; H8 1.84 1.42 5.44; H9 2.50 0.26 4.27; H10 1.95 -0.31 5.87; C11 2.12 -1.81 2.58; H12 2.56 -2.75 2.22; H13 2.22 -1.81 3.68; H14 2.70 -0.97 2.15; N15 0.69 -1.72 2.19; C16 0.00 -2.87 2.85; H17 -0.01 -2.73 3.95; H18 0.54 -3.80 2.61; H19 -1.02 -2.97 2.47; C20 -2.81 -0.80 2.84; H21 -2.59 -1.80 2.45; H22 -2.79 -0.82 3.94; H23 -3.83 -0.54 2.51; N24 -1.85 0.20 2.28; C25 -2.32 1.56 2.66; H26 -2.27 1.73 3.75; H27 -1.74 2.33 2.15; H28 -3.38 1.68 2.36; Ti29 1.22 5.68 1.62; I30 -1.43 5.57 2.74; I31 3.87 5.62 2.66; I32 1.21 8.30 2.81; I33 1.25 2.88 2.73; Al(s) -1.77 -0.02 0.20; Al(s) 0.42 -1.75 0.17; Ti(s) 1.18 5.76 -1.20; Al(s) 3.61 6.61 0.03; Al(s) -1.26 4.93 0.04; Al(s) 0.90 3.20 -0.02; Al(s) 1.45 8.31 0.08"}}, "notes": ["Whatever has over nine atoms other than H is in a wider cell than the rest. Each energy is taken against its own cell's clean slab."], "doubts": ["Some of these results are doubtful; see the notes after them."], "notes_on_the_results": {"doubts": ["TiI4* has a moment in r²SCAN+rVV10 that differs from rev-vdW-DF2's by over 2 μB, so that energy may include the slab's own magnetism.", "The top has a moment in r²SCAN+rVV10 that differs from rev-vdW-DF2's by over 2 μB, so that energy may include the slab's own magnetism."]}, "run_times": ["a search for a fragment's poses with the learned potential PET-MAD (140 atoms): 970 s on 16 vCPUs (AMD EPYC).", "a search for a step's saddles with the learned potential PET-MAD (145 atoms): 3,865 s on 16 vCPUs (AMD EPYC).", "rev-vdW-DF2 search for a saddle and its ends in our DFT code, with the learned potential PET-MAD choosing the steps (145 atoms): 3,768 s on 16 vCPUs (AMD EPYC).", "rev-vdW-DF2 relaxation of a slab in our DFT code (112 atoms): 39 s on 16 vCPUs (AMD EPYC).", "rev-vdW-DF2 single point on a slab in our DFT code, with a search for lower electronic states, 3 runs (112 to 145 atoms): 21 to 307 s each on 16 vCPUs (AMD EPYC, Intel Xeon).", "r²SCAN+rVV10 single point on a slab in our DFT code, with a search for lower electronic states, 2 runs (112 to 145 atoms): 121 to 1,945 s each on 16 vCPUs (AMD EPYC, Intel Xeon).", "optB88-vdW single point on a slab in our DFT code, with a search for lower electronic states, 2 runs (112 to 145 atoms): 41 to 215 s each on 16 vCPUs (AMD EPYC).", "RPBE single point on a slab in our DFT code, with a search for lower electronic states, 2 runs (112 to 145 atoms): 27 to 187 s each on 16 vCPUs (AMD EPYC).", "searches for saddles and their ends with a learned potential, and not DFT (145 atoms): 28 s on one shared H100.", "rev-vdW-DF2 force constants of an adsorbate by finite differences in our DFT code, 6 runs (145 atoms): 1,231 to 2,786 s each on 16 vCPUs (AMD EPYC, Intel Xeon)."]}